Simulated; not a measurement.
{"series": "the dangling bonds of one stack, in a stack of Hf₀.₅Zr₀.₅O₂/SiO₂ on Si(001)", "what_changes": "its site", "about": "These values are gathered from the members' own records, and the series may have further members that aren't given here. A pair of members is compared in the methods that have both. The methods disagree on it if two put it in opposite orders, each by more than any stated margin, and it's otherwise too close to tell if one is within that margin. Signs are counted likewise. A percentage is null where the mean size is within the margin. Agreement between methods doesn't show that they're right.", "quantities": [{"quantity": "the level +1/0, in eV over the valence edge of Si", "methods_and_checks": ["Plane-wave PAW DFT, with waves that fade out about a cutoff of 510 eV and end at 561, the one k-point (¼, ¼, ¼) and 0.01 eV of Gaussian smearing. The meta-GGA r²SCAN and the screened hybrid HSE06 each relaxed all the atoms, at a fixed lattice. Each cell is a periodic stack of 200 to 350 atoms or so, and a charge's images are corrected for in a model of layered dielectrics. Each charge has the lowest form that a search found near that site with the charge kept at the defect. Where a level lies outside the stack's gap, one of its charges is only metastable, and may lie several eV over a form that gives its carrier to the bands. A layer's band edges are calculated apart, in the same functional on a k-mesh, and lined up by the potential at its inner atoms. They are the bulk material's, and lack a thin layer's confinement, though a monolayer's are those of the lone sheet. A crystal's have r²SCAN's shift from spin–orbit coupling, which nothing else has, and a glass's lie in the tails of its bands. Against 10 measured levels of dangling bonds at Si and SiC under SiO₂, HSE06 was 0.58 eV off on average (28% of the gap). That failed our check, as it did no better between like cases than predicting no change. On Si its +1/0 levels were on average 0.31 eV too low (28%), and its 0/−1 levels 0.13 eV too high (12%). On SiC those of a C adatom over a second-layer C, which may not be the measured centre, were 2.01 eV too high (62%). Against 46 measured levels of main-group defects in bulk crystals, placed in the middle of such stacks' channels, HSE06 gave a value for 43, and was 0.13 eV off on average (7% of the gap). That missed our marks, but beat predicting no change between like cases. Against 24 measured levels of transition metals placed likewise, HSE06 was 0.18 eV off on average (13% of the gap). That passed our check. Against 9 measured levels in insulators, which are less surely assigned, HSE06 gave a value for 7, and was 0.54 eV off on average (8% of the insulator's calculated gap), mostly too low. That missed our marks, but beat predicting no change between like cases. Against 36 measured valence offsets at insulators, HSE06 was 0.73 eV off on average (36% of their size), mostly too low. That missed our marks, but beat predicting no change between like cases. HSE06's isotropic hyperfine couplings were a median of 22% from 9 measured ones. That missed our marks, but beat predicting no change between like cases."], "members": [{"member": "a dangling bond on Si, backed by three Si, 0.6 Å into the Si from interface 1, the upper (001) face of Si under SiO₂ (at H104)", "HSE06": -0.01, "HISS": 0.06, "TASK": -0.33, "r²SCAN": -0.15}, {"member": "a dangling bond on Si, backed by three Si, 0.7 Å into the Si from interface 4, the lower (001) face of Si under SiO₂ (at H116)", "note": "In r²SCAN the search found a lower electronic state for charge +1, whose energy is given without a relaxation of its own.", "HSE06": -0.08, "HISS": 0.0, "TASK": -0.33, "r²SCAN": -0.2}, {"member": "a dangling bond on Si, backed by two Si and one O, 0.5 Å into the Si from interface 4, the lower (001) face of Si under SiO₂ (at H114)", "HSE06": 0.25, "HISS": 0.36, "TASK": -0.18, "r²SCAN": -0.02}, {"member": "a dangling bond on Si, backed by two Si and one O, 0.6 Å into the Si from interface 1, the upper (001) face of Si under SiO₂ (at H102)", "HSE06": 0.41, "HISS": 0.51, "TASK": 0.18, "r²SCAN": 0.12}], "agreement": {"margin": 0.05, "HISS against HSE06": {"on_each_member's_sign": {"agree": 2, "disagree": 0, "too_close_to_tell": 2}, "on_each_pair's_order": {"agree": 6, "disagree": 0}, "mean_difference": 0.09, "mean_absolute_difference_as_percent_of_the_mean_size": 48.0, "mean_absolute_difference_in_changes_between_members_as_percent_of_their_mean_size": 8.1}, "TASK against HSE06": {"on_each_member's_sign": {"agree": 2, "disagree": 1, "too_close_to_tell": 1}, "on_each_pair's_order": {"agree": 5, "disagree": 0, "too_close_to_tell": 1}, "mean_difference": -0.307, "mean_absolute_difference_as_percent_of_the_mean_size": 164.0, "mean_absolute_difference_in_changes_between_members_as_percent_of_their_mean_size": 38.7}, "r²SCAN against HSE06": {"on_each_member's_sign": {"agree": 2, "disagree": 0, "too_close_to_tell": 2}, "on_each_pair's_order": {"agree": 5, "disagree": 0, "too_close_to_tell": 1}, "mean_difference": -0.205, "mean_absolute_difference_as_percent_of_the_mean_size": 109.3, "mean_absolute_difference_in_changes_between_members_as_percent_of_their_mean_size": 37.0}}}, {"quantity": "the level 0/−1, in eV over the valence edge of Si", "methods_and_checks": ["Plane-wave PAW DFT, with waves that fade out about a cutoff of 510 eV and end at 561, the one k-point (¼, ¼, ¼) and 0.01 eV of Gaussian smearing. The meta-GGA r²SCAN and the screened hybrid HSE06 each relaxed all the atoms, at a fixed lattice. Each cell is a periodic stack of 200 to 350 atoms or so, and a charge's images are corrected for in a model of layered dielectrics. Each charge has the lowest form that a search found near that site with the charge kept at the defect. Where a level lies outside the stack's gap, one of its charges is only metastable, and may lie several eV over a form that gives its carrier to the bands. A layer's band edges are calculated apart, in the same functional on a k-mesh, and lined up by the potential at its inner atoms. They are the bulk material's, and lack a thin layer's confinement, though a monolayer's are those of the lone sheet. A crystal's have r²SCAN's shift from spin–orbit coupling, which nothing else has, and a glass's lie in the tails of its bands. Against 10 measured levels of dangling bonds at Si and SiC under SiO₂, HSE06 was 0.58 eV off on average (28% of the gap). That failed our check, as it did no better between like cases than predicting no change. On Si its +1/0 levels were on average 0.31 eV too low (28%), and its 0/−1 levels 0.13 eV too high (12%). On SiC those of a C adatom over a second-layer C, which may not be the measured centre, were 2.01 eV too high (62%). Against 46 measured levels of main-group defects in bulk crystals, placed in the middle of such stacks' channels, HSE06 gave a value for 43, and was 0.13 eV off on average (7% of the gap). That missed our marks, but beat predicting no change between like cases. Against 24 measured levels of transition metals placed likewise, HSE06 was 0.18 eV off on average (13% of the gap). That passed our check. Against 9 measured levels in insulators, which are less surely assigned, HSE06 gave a value for 7, and was 0.54 eV off on average (8% of the insulator's calculated gap), mostly too low. That missed our marks, but beat predicting no change between like cases. Against 36 measured valence offsets at insulators, HSE06 was 0.73 eV off on average (36% of their size), mostly too low. That missed our marks, but beat predicting no change between like cases. HSE06's isotropic hyperfine couplings were a median of 22% from 9 measured ones. That missed our marks, but beat predicting no change between like cases."], "members": [{"member": "a dangling bond on Si, backed by three Si, 0.6 Å into the Si from interface 1, the upper (001) face of Si under SiO₂ (at H104)", "HSE06": 0.82, "HISS": 1.16, "TASK": 0.51, "r²SCAN": 0.56}, {"member": "a dangling bond on Si, backed by three Si, 0.7 Å into the Si from interface 4, the lower (001) face of Si under SiO₂ (at H116)", "note": "In r²SCAN the search found a lower electronic state for charge +1, whose energy is given without a relaxation of its own.", "HSE06": 0.78, "HISS": 1.11, "TASK": 0.63, "r²SCAN": 0.53}, {"member": "a dangling bond on Si, backed by two Si and one O, 0.5 Å into the Si from interface 4, the lower (001) face of Si under SiO₂ (at H114)", "HSE06": 1.1, "HISS": 1.45, "TASK": 0.82, "r²SCAN": 0.85}, {"member": "a dangling bond on Si, backed by two Si and one O, 0.6 Å into the Si from interface 1, the upper (001) face of Si under SiO₂ (at H102)", "HSE06": 1.35, "HISS": 1.69, "TASK": 1.28, "r²SCAN": 1.07}], "agreement": {"margin": 0.05, "HISS against HSE06": {"on_each_member's_sign": {"agree": 4, "disagree": 0}, "on_each_pair's_order": {"agree": 5, "disagree": 0, "too_close_to_tell": 1}, "mean_difference": 0.34, "mean_absolute_difference_as_percent_of_the_mean_size": 33.6, "mean_absolute_difference_in_changes_between_members_as_percent_of_their_mean_size": 3.0}, "TASK against HSE06": {"on_each_member's_sign": {"agree": 4, "disagree": 0}, "on_each_pair's_order": {"agree": 5, "disagree": 0, "too_close_to_tell": 1}, "mean_difference": -0.203, "mean_absolute_difference_as_percent_of_the_mean_size": 20.0, "mean_absolute_difference_in_changes_between_members_as_percent_of_their_mean_size": 42.7}, "r²SCAN against HSE06": {"on_each_member's_sign": {"agree": 4, "disagree": 0}, "on_each_pair's_order": {"agree": 5, "disagree": 0, "too_close_to_tell": 1}, "mean_difference": -0.26, "mean_absolute_difference_as_percent_of_the_mean_size": 25.7, "mean_absolute_difference_in_changes_between_members_as_percent_of_their_mean_size": 5.0}}}, {"quantity": "the formation energy of charge +1, in eV, from the site with its H, with atoms exchanged with their elements and the Fermi level at the valence edge of Si", "methods_and_checks": ["Plane-wave PAW DFT, with waves that fade out about a cutoff of 510 eV and end at 561, the one k-point (¼, ¼, ¼) and 0.01 eV of Gaussian smearing. The meta-GGA r²SCAN and the screened hybrid HSE06 each relaxed all the atoms, at a fixed lattice. Each cell is a periodic stack of 200 to 350 atoms or so, and a charge's images are corrected for in a model of layered dielectrics. Each charge has the lowest form that a search found near that site with the charge kept at the defect. Where a level lies outside the stack's gap, one of its charges is only metastable, and may lie several eV over a form that gives its carrier to the bands. A layer's band edges are calculated apart, in the same functional on a k-mesh, and lined up by the potential at its inner atoms. They are the bulk material's, and lack a thin layer's confinement, though a monolayer's are those of the lone sheet. A crystal's have r²SCAN's shift from spin–orbit coupling, which nothing else has, and a glass's lie in the tails of its bands. Against 10 measured levels of dangling bonds at Si and SiC under SiO₂, HSE06 was 0.58 eV off on average (28% of the gap). That failed our check, as it did no better between like cases than predicting no change. On Si its +1/0 levels were on average 0.31 eV too low (28%), and its 0/−1 levels 0.13 eV too high (12%). On SiC those of a C adatom over a second-layer C, which may not be the measured centre, were 2.01 eV too high (62%). Against 46 measured levels of main-group defects in bulk crystals, placed in the middle of such stacks' channels, HSE06 gave a value for 43, and was 0.13 eV off on average (7% of the gap). That missed our marks, but beat predicting no change between like cases. Against 24 measured levels of transition metals placed likewise, HSE06 was 0.18 eV off on average (13% of the gap). That passed our check. Against 9 measured levels in insulators, which are less surely assigned, HSE06 gave a value for 7, and was 0.54 eV off on average (8% of the insulator's calculated gap), mostly too low. That missed our marks, but beat predicting no change between like cases. Against 36 measured valence offsets at insulators, HSE06 was 0.73 eV off on average (36% of their size), mostly too low. That missed our marks, but beat predicting no change between like cases. HSE06's isotropic hyperfine couplings were a median of 22% from 9 measured ones. That missed our marks, but beat predicting no change between like cases."], "members": [{"member": "a dangling bond on Si, backed by three Si, 0.6 Å into the Si from interface 1, the upper (001) face of Si under SiO₂ (at H104)", "HSE06": 1.19, "HISS": 1.18, "r²SCAN": 1.28}, {"member": "a dangling bond on Si, backed by three Si, 0.7 Å into the Si from interface 4, the lower (001) face of Si under SiO₂ (at H116)", "note": "In r²SCAN the search found a lower electronic state for charge +1, whose energy is given without a relaxation of its own.", "HSE06": 1.12, "HISS": 1.11, "r²SCAN": 1.2}, {"member": "a dangling bond on Si, backed by two Si and one O, 0.5 Å into the Si from interface 4, the lower (001) face of Si under SiO₂ (at H114)", "HSE06": 1.12, "HISS": 1.08, "r²SCAN": 1.34}, {"member": "a dangling bond on Si, backed by two Si and one O, 0.6 Å into the Si from interface 1, the upper (001) face of Si under SiO₂ (at H102)", "HSE06": 0.84, "HISS": 0.83, "r²SCAN": 1.09}], "agreement": {"margin": 0.05, "all methods": {"on_each_member's_sign": {"agree": 4, "disagree": 0}, "on_each_pair's_order": {"agree": 4, "disagree": 1, "too_close_to_tell": 1}}, "HISS against HSE06": {"on_each_member's_sign": {"agree": 4, "disagree": 0}, "on_each_pair's_order": {"agree": 5, "disagree": 0, "too_close_to_tell": 1}, "mean_difference": -0.0175, "mean_absolute_difference_as_percent_of_the_mean_size": 1.6, "mean_absolute_difference_in_changes_between_members_as_percent_of_their_mean_size": 8.6}, "r²SCAN against HSE06": {"on_each_member's_sign": {"agree": 4, "disagree": 0}, "on_each_pair's_order": {"agree": 4, "disagree": 1, "too_close_to_tell": 1}, "mean_difference": 0.16, "mean_absolute_difference_as_percent_of_the_mean_size": 15.0, "mean_absolute_difference_in_changes_between_members_as_percent_of_their_mean_size": 61.0}}}, {"quantity": "the formation energy of charge 0, in eV, from the site with its H, with atoms exchanged with their elements", "methods_and_checks": ["Plane-wave PAW DFT, with waves that fade out about a cutoff of 510 eV and end at 561, the one k-point (¼, ¼, ¼) and 0.01 eV of Gaussian smearing. The meta-GGA r²SCAN and the screened hybrid HSE06 each relaxed all the atoms, at a fixed lattice. Each cell is a periodic stack of 200 to 350 atoms or so, and a charge's images are corrected for in a model of layered dielectrics. Each charge has the lowest form that a search found near that site with the charge kept at the defect. Where a level lies outside the stack's gap, one of its charges is only metastable, and may lie several eV over a form that gives its carrier to the bands. A layer's band edges are calculated apart, in the same functional on a k-mesh, and lined up by the potential at its inner atoms. They are the bulk material's, and lack a thin layer's confinement, though a monolayer's are those of the lone sheet. A crystal's have r²SCAN's shift from spin–orbit coupling, which nothing else has, and a glass's lie in the tails of its bands. Against 10 measured levels of dangling bonds at Si and SiC under SiO₂, HSE06 was 0.58 eV off on average (28% of the gap). That failed our check, as it did no better between like cases than predicting no change. On Si its +1/0 levels were on average 0.31 eV too low (28%), and its 0/−1 levels 0.13 eV too high (12%). On SiC those of a C adatom over a second-layer C, which may not be the measured centre, were 2.01 eV too high (62%). Against 46 measured levels of main-group defects in bulk crystals, placed in the middle of such stacks' channels, HSE06 gave a value for 43, and was 0.13 eV off on average (7% of the gap). That missed our marks, but beat predicting no change between like cases. Against 24 measured levels of transition metals placed likewise, HSE06 was 0.18 eV off on average (13% of the gap). That passed our check. Against 9 measured levels in insulators, which are less surely assigned, HSE06 gave a value for 7, and was 0.54 eV off on average (8% of the insulator's calculated gap), mostly too low. That missed our marks, but beat predicting no change between like cases. Against 36 measured valence offsets at insulators, HSE06 was 0.73 eV off on average (36% of their size), mostly too low. That missed our marks, but beat predicting no change between like cases. HSE06's isotropic hyperfine couplings were a median of 22% from 9 measured ones. That missed our marks, but beat predicting no change between like cases."], "members": [{"member": "a dangling bond on Si, backed by three Si, 0.6 Å into the Si from interface 1, the upper (001) face of Si under SiO₂ (at H104)", "HSE06": 1.18, "HISS": 1.24, "r²SCAN": 1.12}, {"member": "a dangling bond on Si, backed by three Si, 0.7 Å into the Si from interface 4, the lower (001) face of Si under SiO₂ (at H116)", "note": "In r²SCAN the search found a lower electronic state for charge +1, whose energy is given without a relaxation of its own.", "HSE06": 1.04, "HISS": 1.12, "r²SCAN": 0.99}, {"member": "a dangling bond on Si, backed by two Si and one O, 0.5 Å into the Si from interface 4, the lower (001) face of Si under SiO₂ (at H114)", "HSE06": 1.37, "HISS": 1.44, "r²SCAN": 1.32}, {"member": "a dangling bond on Si, backed by two Si and one O, 0.6 Å into the Si from interface 1, the upper (001) face of Si under SiO₂ (at H102)", "HSE06": 1.25, "HISS": 1.34, "r²SCAN": 1.21}], "agreement": {"margin": 0.05, "all methods": {"on_each_member's_sign": {"agree": 4, "disagree": 0}, "on_each_pair's_order": {"agree": 6, "disagree": 0}}, "HISS against HSE06": {"on_each_member's_sign": {"agree": 4, "disagree": 0}, "on_each_pair's_order": {"agree": 6, "disagree": 0}, "mean_difference": 0.075, "mean_absolute_difference_as_percent_of_the_mean_size": 6.2, "mean_absolute_difference_in_changes_between_members_as_percent_of_their_mean_size": 9.4}, "r²SCAN against HSE06": {"on_each_member's_sign": {"agree": 4, "disagree": 0}, "on_each_pair's_order": {"agree": 6, "disagree": 0}, "mean_difference": -0.05, "mean_absolute_difference_as_percent_of_the_mean_size": 4.1, "mean_absolute_difference_in_changes_between_members_as_percent_of_their_mean_size": 5.7}}}, {"quantity": "the formation energy of charge −1, in eV, from the site with its H, with atoms exchanged with their elements and the Fermi level at the valence edge of Si", "methods_and_checks": ["Plane-wave PAW DFT, with waves that fade out about a cutoff of 510 eV and end at 561, the one k-point (¼, ¼, ¼) and 0.01 eV of Gaussian smearing. The meta-GGA r²SCAN and the screened hybrid HSE06 each relaxed all the atoms, at a fixed lattice. Each cell is a periodic stack of 200 to 350 atoms or so, and a charge's images are corrected for in a model of layered dielectrics. Each charge has the lowest form that a search found near that site with the charge kept at the defect. Where a level lies outside the stack's gap, one of its charges is only metastable, and may lie several eV over a form that gives its carrier to the bands. A layer's band edges are calculated apart, in the same functional on a k-mesh, and lined up by the potential at its inner atoms. They are the bulk material's, and lack a thin layer's confinement, though a monolayer's are those of the lone sheet. A crystal's have r²SCAN's shift from spin–orbit coupling, which nothing else has, and a glass's lie in the tails of its bands. Against 10 measured levels of dangling bonds at Si and SiC under SiO₂, HSE06 was 0.58 eV off on average (28% of the gap). That failed our check, as it did no better between like cases than predicting no change. On Si its +1/0 levels were on average 0.31 eV too low (28%), and its 0/−1 levels 0.13 eV too high (12%). On SiC those of a C adatom over a second-layer C, which may not be the measured centre, were 2.01 eV too high (62%). Against 46 measured levels of main-group defects in bulk crystals, placed in the middle of such stacks' channels, HSE06 gave a value for 43, and was 0.13 eV off on average (7% of the gap). That missed our marks, but beat predicting no change between like cases. Against 24 measured levels of transition metals placed likewise, HSE06 was 0.18 eV off on average (13% of the gap). That passed our check. Against 9 measured levels in insulators, which are less surely assigned, HSE06 gave a value for 7, and was 0.54 eV off on average (8% of the insulator's calculated gap), mostly too low. That missed our marks, but beat predicting no change between like cases. Against 36 measured valence offsets at insulators, HSE06 was 0.73 eV off on average (36% of their size), mostly too low. That missed our marks, but beat predicting no change between like cases. HSE06's isotropic hyperfine couplings were a median of 22% from 9 measured ones. That missed our marks, but beat predicting no change between like cases."], "members": [{"member": "a dangling bond on Si, backed by three Si, 0.6 Å into the Si from interface 1, the upper (001) face of Si under SiO₂ (at H104)", "HSE06": 2.0, "HISS": 2.4, "r²SCAN": 1.69}, {"member": "a dangling bond on Si, backed by three Si, 0.7 Å into the Si from interface 4, the lower (001) face of Si under SiO₂ (at H116)", "note": "In r²SCAN the search found a lower electronic state for charge +1, whose energy is given without a relaxation of its own.", "HSE06": 1.82, "HISS": 2.22, "r²SCAN": 1.52}, {"member": "a dangling bond on Si, backed by two Si and one O, 0.5 Å into the Si from interface 4, the lower (001) face of Si under SiO₂ (at H114)", "HSE06": 2.47, "HISS": 2.89, "r²SCAN": 2.16}, {"member": "a dangling bond on Si, backed by two Si and one O, 0.6 Å into the Si from interface 1, the upper (001) face of Si under SiO₂ (at H102)", "HSE06": 2.61, "HISS": 3.02, "r²SCAN": 2.28}], "agreement": {"margin": 0.05, "all methods": {"on_each_member's_sign": {"agree": 4, "disagree": 0}, "on_each_pair's_order": {"agree": 6, "disagree": 0}}, "HISS against HSE06": {"on_each_member's_sign": {"agree": 4, "disagree": 0}, "on_each_pair's_order": {"agree": 6, "disagree": 0}, "mean_difference": 0.408, "mean_absolute_difference_as_percent_of_the_mean_size": 18.3, "mean_absolute_difference_in_changes_between_members_as_percent_of_their_mean_size": 2.5}, "r²SCAN against HSE06": {"on_each_member's_sign": {"agree": 4, "disagree": 0}, "on_each_pair's_order": {"agree": 6, "disagree": 0}, "mean_difference": -0.313, "mean_absolute_difference_as_percent_of_the_mean_size": 14.0, "mean_absolute_difference_in_changes_between_members_as_percent_of_their_mean_size": 3.2}}}]}